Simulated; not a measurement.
{"series": "Core levels of the bare nonpolar faces of hexagonal semiconductors", "what_changes": "the compound", "about": "These values are gathered from the members' own records, and the series may have further members that aren't given here. A pair of members is compared in the methods that have both. The methods disagree on it if two put it in opposite orders, each by more than any stated margin, and it's otherwise too close to tell if one is within that margin. Signs are counted likewise. A percentage is null where the mean size is within the margin. Agreement between methods doesn't show that they're right.", "quantities": [{"quantity": "shift from the substrate's own line, of a top atom of the substrate's anion, in eV", "methods_and_checks": ["Plane-wave PAW DFT in VASP 6.6.1, as the difference of total energies with and without a core hole, corrected on a surface for the hole's periodic images. Each functional takes the same structure, which r²SCAN+rVV10 in our DFT code relaxed, mostly from a learned potential's proposal. Each element's binding energies are tied to one measured line, so the functionals' agreement on their size shows little, and it's their changes between members that test them. The runs have a frozen core, and on our test molecules r²SCAN's 2p shifts of Al, Si, P and S were on average 6 to 7% larger than all-electron PySCF's, by up to 0.6 eV, and some metals' were off by as large a share or more. A small shift whose initial- and final-state parts nearly cancel can be off by a larger one. A member with unlike atoms of an element gives the sort that its note names. Unless the quantity names an element, that atom can be of another element from one member to the next, as the one that binds comes first. Outside metals each face has its own zero, its vacuum level, so a change of binding energy between faces includes that of their potentials, and spectra wouldn't show it as it stands. Members can differ in their site and coverage, and their own records have the known errors."], "members": [{"member": "bare 4H-SiC(11-20)", "note": "1s of C bonded to 3 Si", "r²SCAN": -0.55, "HSE06": -0.56, "PBEsol": -0.54}, {"member": "bare AlN(10-10)", "note": "1s of N bonded to 3 Al; its sort is unchecked against measurements", "r²SCAN": -0.94, "HSE06": -0.94, "PBEsol": -0.89}, {"member": "bare GaN(10-10)", "note": "1s of N bonded to 3 Ga; its sort is unchecked against measurements", "r²SCAN": -0.81, "HSE06": -0.83, "PBEsol": -0.79}, {"member": "bare wurtzite ZnO(10-10)", "note": "1s of O bonded to 3 Zn", "r²SCAN": -0.73, "HSE06": -0.74, "PBEsol": -0.68}], "agreement": {"margin": 0.1, "all methods": {"on_each_member's_sign": {"agree": 4, "disagree": 0}, "on_each_pair's_order": {"agree": 4, "disagree": 0, "too_close_to_tell": 2}}, "HSE06 against r²SCAN": {"on_each_member's_sign": {"agree": 4, "disagree": 0}, "on_each_pair's_order": {"agree": 5, "disagree": 0, "too_close_to_tell": 1}, "mean_difference": -0.01, "mean_absolute_difference_as_percent_of_the_mean_size": 1.3, "mean_absolute_difference_in_changes_between_members_as_percent_of_their_mean_size": 4.8}, "PBEsol against r²SCAN": {"on_each_member's_sign": {"agree": 4, "disagree": 0}, "on_each_pair's_order": {"agree": 4, "disagree": 0, "too_close_to_tell": 2}, "mean_difference": 0.0325, "mean_absolute_difference_as_percent_of_the_mean_size": 4.3, "mean_absolute_difference_in_changes_between_members_as_percent_of_their_mean_size": 12.0}}}, {"quantity": "shift from the substrate's own line, of a top atom of the substrate's cation, metal or semiconductor, in eV", "methods_and_checks": ["Plane-wave PAW DFT in VASP 6.6.1, as the difference of total energies with and without a core hole, corrected on a surface for the hole's periodic images. Each functional takes the same structure, which r²SCAN+rVV10 in our DFT code relaxed, mostly from a learned potential's proposal. Each element's binding energies are tied to one measured line, so the functionals' agreement on their size shows little, and it's their changes between members that test them. The runs have a frozen core, and on our test molecules r²SCAN's 2p shifts of Al, Si, P and S were on average 6 to 7% larger than all-electron PySCF's, by up to 0.6 eV, and some metals' were off by as large a share or more. A small shift whose initial- and final-state parts nearly cancel can be off by a larger one. A member with unlike atoms of an element gives the sort that its note names. Unless the quantity names an element, that atom can be of another element from one member to the next, as the one that binds comes first. Outside metals each face has its own zero, its vacuum level, so a change of binding energy between faces includes that of their potentials, and spectra wouldn't show it as it stands. Members can differ in their site and coverage, and their own records have the known errors."], "members": [{"member": "bare 4H-SiC(11-20)", "note": "2p3/2 of Si bonded to 3 C", "r²SCAN": -0.24, "HSE06": -0.14, "PBEsol": -0.23}, {"member": "bare AlN(10-10)", "note": "2p3/2 of Al bonded to 3 N; its sort is unchecked against measurements", "r²SCAN": 0.77, "HSE06": 0.87, "PBEsol": 0.76}, {"member": "bare GaN(10-10)", "note": "2p3/2 of Ga bonded to 3 N; its sort is unchecked against measurements", "r²SCAN": 0.65, "HSE06": 0.76, "PBEsol": 0.62}, {"member": "bare wurtzite ZnO(10-10)", "note": "2p3/2 of Zn bonded to 3 O", "r²SCAN": 0.82, "HSE06": 0.88, "PBEsol": 0.78}], "agreement": {"margin": 0.1, "all methods": {"on_each_member's_sign": {"agree": 4, "disagree": 0}, "on_each_pair's_order": {"agree": 5, "disagree": 0, "too_close_to_tell": 1}}, "HSE06 against r²SCAN": {"on_each_member's_sign": {"agree": 4, "disagree": 0}, "on_each_pair's_order": {"agree": 5, "disagree": 0, "too_close_to_tell": 1}, "mean_difference": 0.0925, "mean_absolute_difference_as_percent_of_the_mean_size": 14.9, "mean_absolute_difference_in_changes_between_members_as_percent_of_their_mean_size": 4.5}, "PBEsol against r²SCAN": {"on_each_member's_sign": {"agree": 4, "disagree": 0}, "on_each_pair's_order": {"agree": 5, "disagree": 0, "too_close_to_tell": 1}, "mean_difference": -0.0175, "mean_absolute_difference_as_percent_of_the_mean_size": 3.6, "mean_absolute_difference_in_changes_between_members_as_percent_of_their_mean_size": 5.2}}}]}